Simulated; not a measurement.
{"formula": "Y6NiGa2", "space_group": "P-62m", "property": "magnetic ground state among collinear orders", "method": {"name": "r²SCAN", "program": "dft", "known_error": "On metals with no moment on V to Ni or in an f shell in our tests, it told rightly whether a magnet has a net moment or is an antiferromagnet in 4 of 7, gave moments to 7 of 18 that have no magnetic order, and made weak magnets' moments several times too large. Its competing phases and elements may have used any of our builds. Put on one zero, their energies agreed within 0.13 meV per atom in nine of ten, but about one magnetic run in fifty ended in another state."}, "notes": ["The moments are spins alone, and a site's is that within a sphere whose radius is about 0.4 of its atom's shortest bond.", "A label such as Y1 counts that element's sites, in the structure's order.", "The polarisation is averaged over about 0.1 eV.", "Moments that are too large can reverse the polarisation's sign, as they do in iron.", "In our tests r²SCAN made most magnetic metals' net moments too large, a few by over half. A weak moment can be several times too large, and even a large one may not be real."], "caution": "Some of these results are doubtful; see the notes after them.", "structure": {"cell": {"a": 8.434, "c": 3.777}, "sites": [["Y", "3f", 0.4085, 0, 0], ["Y", "3g", 0.7563, 0, 0.5], ["Ni", "1a", 0, 0, 0], ["Ga", "2d", "1/3", "2/3", 0.5]], "relaxed_in": "r²SCAN", "starting_structure": "a calculated one from the Alexandria database"}, "values": {"magnetic_order": "ferromagnetic", "kind_of_order_is_decided_in_this_method": true, "net_moment_μB_per_formula_unit": 2.91, "magnetisation_T": 0.15, "site_moments_μB": {"Y1": 0.27, "Y2": 0.13, "Ni": 0.12, "Ga": -0.11}, "spin_polarisation_at_fermi_level_percent": 60, "list_of_orders": [{"order": "parallel spins", "energy_meV_per_magnetic_atom": 0}, {"order": "another order (0.2 μB on only 1/3 of the Y)", "energy_meV_per_magnetic_atom": 56}, {"order": "spins opposed in half of the Y1–Y1 pairs at 3.78 Å", "energy_meV_per_magnetic_atom": 59}, {"order": "spins opposed in all of the Y1–Y1 pairs at 3.78 Å (0.2 μB on only half of the Y)", "energy_meV_per_magnetic_atom": 95}]}, "ground_state": {"method": "r²SCAN", "program": "dft", "energy_above_hull_meV_per_atom": 45}, "notes_on_the_results": {"notes": ["By their coarse meshes of k-points, the list's energies can be several meV off.", "This is the lowest state found from eight collinear starts. The list's distances and energies, per magnetic atom, are from rougher runs with fewer k-points, on the structure relaxed from parallel spins. With the two compared states relaxed and with the full k-points, the best other state lies 54 meV per magnetic atom higher. Most of the moment lies outside the spheres of the atoms that count as magnetic, so these energies aren't couplings between those atoms' spins. The list leaves out the state without moments, which lies at +135. The atoms that count as magnetic here are half of the Y."]}}